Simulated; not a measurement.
{"formula": "BaAl2Te4", "space_group": "Cccm", "property": "refractive index and optical absorption", "method": {"name": "r²SCAN+rVV10 by independent particles, moved to HSE06's gap, without excitons, local fields, phonons or spin–orbit coupling", "program": "dft", "known_error": "In our tests on 54 crystals with direct gaps over 1.2 eV, it missed the refractive index measured below the gap by 3% on average, while Abbe numbers were about a quarter too high, and absorption near the edge was often only half the measured."}, "notes": ["If p, d or f levels of Te form a band edge, spin–orbit coupling mixes them, which can brighten a weak or forbidden transition, though not one that parity forbids, and can shrink the spread between polarisations.", "The onsets share the error of HSE06's gap. In our tests on 150 semiconductors to which it gave 1 to 4 eV, HSE06 missed the measured gap by 0.3 eV on average, and was up to about 1 eV too narrow in ionic ones.", "Coordinates of k are in the reciprocal axes of the conventional cell.", "The remaining notes are on the crystal's structure and ground state.", "The gap in r²SCAN+rVV10 is typically 20 to 30% too narrow, by our tests.", "With spin–orbit coupling a gap in r²SCAN+rVV10 is usually too narrow, so it needn't be nearer the real one than the gap without."], "caution": "Some of these results are doubtful; see the notes after them.", "values": {"refractive_index_at_long_wavelengths": 2.52, "electronic_permittivity": 6.36, "refractive_index_at_589_nm": 2.72, "refractive_index_at_589_nm_by_polarisation": {"along a": 2.85, "along b": 2.65, "along c": 2.65}, "birefringence_at_long_wavelengths": 0.157, "birefringence_at_589_nm": 0.203, "abbe_number": null, "onset_of_direct_absorption_at_1_per_μm_eV": 3.3, "onset_above_band_gap_eV": 1.0, "onset_of_direct_absorption_at_10_per_μm_eV": 3.48, "direct_absorption_at_589_nm_per_μm": 0, "efficiency_of_an_ideal_solar_cell_0.5_μm_thick_by_direct_absorption_percent": 2.1}, "structure": {"cell": {"a": 6.72, "b": 12.098, "c": 12.134}, "sites": [["Ba", "4a", 0, 0, 0.25], ["Al", "8l", 0.0006, 0.255, 0], ["Te", "8k", 0.25, 0.25, 0.1672], ["Te", "8l", 0.2432, 0.9173, 0]], "relaxed_in": "r²SCAN+rVV10", "starting_structure": "a calculated one from the Alexandria database"}, "ground_state": {"method": "r²SCAN+rVV10", "program": "dft", "energy_above_hull_meV_per_atom": 0, "magnetic_order": "none"}, "notes_on_the_results": {"notes": ["Every transition is moved up by 0.37 eV, which makes the least direct gap 2.40 eV, as in HSE06. The band gap in HSE06 is 2.30 eV, and without phonons nothing is absorbed between the two.", "The transition across r²SCAN+rVV10's least direct gap, at the zone-boundary point k = (0, 1, 0), is forbidden or nearly so: its Kane energy 2|p|²/m is under 0.01 eV. The first transition at that point whose mean Kane energy is 1 eV or more lies 1.39 eV higher.", "Direct absorption that is under 1 per μm, but can still matter in a thick piece, begins at the least direct gap of 2.40 eV.", "Some polarisation reaches 1 per μm at 3.24 eV, and at 3.37 eV all of them do, a spread of 0.13 eV. By axis, it is first reached at 3.37 eV along a, 3.35 eV along b and 3.24 eV along c.", "Up to 9 eV, the mean ε₂, smoothed by 0.1 eV, has a peak of 14 at 5.3 eV.", "The mean index rises by 0.1723 from 656 to 486 nm, for an Abbe number of 10.0, which doesn't count, since the crystal absorbs at or near those wavelengths.", "Sunlight (AM1.5G) offers 9.0 mA/cm² above the band gap of 2.30 eV, of which a film 500 nm thick on a mirror, with no reflection at its front, absorbs 1.2 by direct transitions. With only the radiative loss of a perfect absorber with that gap, a film's efficiency would be 2.1%.", "Spin–orbit coupling, which is left out, narrows the least direct gap by 0.09 eV, and may move the onsets by as much."]}, "run_times": {"this_property": ["HSE06 single point with band energies (14 atoms, 24 k-points, bands at 3 k-points): 25 s on 32 vCPUs (AMD EPYC).", "r²SCAN+rVV10 single point with independent-particle optics (14 atoms, 48 k-points, 24-point k-mesh for the optics, 174 bands, k·p interpolation between the k-points): 2.0 min on 4 vCPUs (AMD EPYC).", "r²SCAN+rVV10 single point with independent-particle optics (14 atoms, 48 k-points, 1 k-point for the optics, 39 empty bands): 47 s on 4 vCPUs (AMD EPYC).", "Together these used 25 vCPU-minutes."]}}